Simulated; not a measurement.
{"formula": "NiPdSe2", "space_group": "P-1", "property": "electric field gradients and quadrupole couplings", "method": {"name": "r²SCAN", "program": "our DFT code", "known_error": "In our tests on 74 crystals, none a known magnet or with a U, 83 quadrupole couplings lay typically 10% from the measured ones, but small ones can be far off, and in four salts with nearly degenerate d orbitals Fe's Mössbauer splittings were mostly 1.6 to 3 times too large."}, "notes": ["The gradients are for atoms at rest. Vzz is the tensor's principal value of largest size. A coupling is the size of eQVzz/h, for the isotope's tabulated quadrupole moment Q (Stone, IAEA, INDC(NDS)-0833, 2021). A site's number counts its element's sites in the structure's order.", "The gradient at Ni is less sure than the known error says. In our repeats of gradients over 0.3 × 10²¹ V/m² that passed our other checks, our DFT code's and VASP's sizes differed by over a quarter at 17 of 48 sites of Ni and 12 of 44 of Ir, against 4% of all others.", "The gradients are those of the magnetic state, whose order, uneven filling of the orbitals or slight distortion can give a site a gradient or an asymmetry that the structure's symmetry forbids. Where it makes a site's atoms differ, the largest is given. An NQR line leaves out the hyperfine field of that order, which would split it.", "The remaining notes are on the crystal's structure and ground state.", "r²SCAN can give a metal moments that are too large, or that the real one lacks, and can choose the wrong order."], "caution": "Some of these results are doubtful; see the notes after them.", "values": {"sites": {"Ni": {"Vzz_1e21_V_per_m2": -2.54, "asymmetry": 0.67, "Vzz_axis": "at 19° to its shortest bond (to Se)", "isotope": "61Ni", "quadrupole_coupling_size_MHz": 9.94, "highest_NQR_line_MHz": 5.33}, "Pd1": {"Vzz_1e21_V_per_m2": null}, "Pd2": {"Vzz_1e21_V_per_m2": null}, "Se1": {"Vzz_1e21_V_per_m2": 7.38, "asymmetry": 0.65}, "Se2": {"Vzz_1e21_V_per_m2": -11.3, "asymmetry": 0.95}}}, "structure": {"cell": {"a": 5.145, "b": 5.456, "c": 6.353, "alpha": 87.32, "beta": 69.77, "gamma": 83.14}, "sites": [["Ni", "2i", 0.2339, 0.0837, 0.5211], ["Pd", "1a", 0, 0, 0], ["Pd", "1h", 0.5, 0.5, 0.5], ["Se", "2i", 0.027, 0.7206, 0.695], ["Se", "2i", 0.4489, 0.1653, 0.7828]], "relaxed_in": "r²SCAN", "starting_structure": "a calculated one from the Alexandria database"}, "ground_state": {"method": "r²SCAN", "program": "our DFT code", "energy_above_hull_meV_per_atom": 105, "magnetic_order": "antiferromagnetic"}, "notes_on_the_results": {"notes": ["In 10²¹ V/m², Vzz comes out as −4.05 (asymmetry 0.34) at Pd1 and +3.1 (asymmetry 0.93) at Pd2. That isn't given as a value, since it's what is left of large parts that cancel, on which our codes have disagreed.", "By Löwdin's projections, Ni's d orbitals hold 8.69 electrons, and dxy + dx²−y² − (dxz + dyz)/2 − dz² is +0.02, with z along the axis of Vzz. These counts move charge from anions to cations, so they compare only between sites with like neighbours, and to about 0.03 electron. A positive imbalance makes Vzz more positive, but uneven p orbitals, which aren't counted, often outweigh it.", "At Se1 and Se2, a coarser mesh of k-points may change the gradient by up to a quarter, or by 0.04 × 10²¹ V/m² where it is small.", "Where the asymmetry is near 1, Vzz's sign and axis say little.", "The remaining notes are on the crystal's structure and ground state.", "The ground state's bands, in r²SCAN, touch or overlap only slightly, and that functional can close a real gap."]}, "run_times": {"this_property": ["Our DFT code, r²SCAN single point with electric field gradients, 2 runs (16 atoms, spin-polarised): 2.9 min (300 k-points) and 6.5 min (624 k-points) on 16 vCPUs.", "Our DFT code, r²SCAN single point (16 atoms, 288 k-points, spin-polarised): 2.7 min on 16 vCPUs (AMD EPYC).", "Together these used 3.2 vCPU-hours."]}}